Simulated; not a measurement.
{"material": "amorphous Ba₀.₅La₀.₅O₀.₇₆N₀.₃₃ on GaSb", "family": "amorphous insulators on silicon, germanium and other cubic channels", "design": {"channel": "GaSb", "host": "Ba", "guest": "La", "share": 0.5, "nitrogen": 0.3}, "what": "one cell of amorphous Ba₀.₅La₀.₅O₀.₇₆N₀.₃₃", "formula": "Ba22La22N14O34", "method": "Quenched from the melt with the learned potential PET-MAD, which also gave the vibrations, and relaxed with its cell in r²SCAN (our DFT code). The gap with vibrations is from one snapshot, so its difference from the gap at rest is noisy. A gap is at Γ. It passes over one filled level for every 20 anions, and up to as many empty ones that are spread over fewer than ten atoms. The optical permittivity is from r²SCAN in VASP.", "check_against_measurements": {"summary": "This method failed its check, against internal photoemission from one group on 12 channels and photoemission from seven groups on silicon. Between channels, a change in the insulator's conduction edge over the channel's valence edge was 0.68 eV off (root mean square), where 0.5 was allowed and predicting no change gives 0.70. A change of insulator was 0.69 eV off for electrons, against 0.64, and 0.87 for holes, against 0.92. Without silica, both were about twice as far off as predicting no change. Against internal photoemission, the conduction edges of insulators other than silica lay 0.5 eV too low on silicon, on average, and 0.5 eV too high on germanium. Barriers for holes were 0.7 eV too high on average, and Al₂O₃'s and HfO₂'s on silicon 0.9 to 2.3 eV too high. Nine of the alloy channels weren't compared, SiGe among them. The channel's gap, which the barrier for electrons subtracts, is unchecked, as are the density, the permittivity and the bonds.", "properties": {}}, "caveats": ["By our own rule, a cell is partly crystallised if its cations' strongest Bragg peak is over half a perfect crystal's. Glassy ones have 0.15 to 0.4 of it, and some lie between.", "The hybrid's gaps of these glasses can miss those of real films by about 2 eV either way. Silica's is 9.9 eV against a measured 8.9 (Afanas'ev and Stesmans, 2000)."], "quench_ps": 14.1, "partly_crystallised": false, "density_g_cm3": 5.27, "optical_permittivity_zz": 6.154, "gap_ev": {"r2scan": 0.944, "hse06": 1.329, "dielectric_dependent_pbe0": 1.574, "dielectric_dependent_pbe0_with_vibrations": 1.201}, "cations": {"Ba": {"anions_around": 4.545, "median_bond_angstrom": 2.677}, "La": {"anions_around": 5.0, "median_bond_angstrom": 2.423}}, "largest_force_left_ev_angstrom": 0.034, "structure_from_learned_potential": {"lattice_angstrom": [[12.895, 0.0, 0.0], [0.0, 12.895, 0.0], [0.0, 0.0, 12.895]], "sites_fractional": [["N", 0.7353, 0.1341, 0.1629], ["Ba", 0.0562, 0.8461, 0.7932], ["O", 0.28, 0.6759, 0.4674], ["O", 0.7676, 0.4269, 0.6289], ["O", 0.2576, 0.7016, 0.1168], ["La", 0.5428, 0.7562, 0.1283], ["O", 0.7319, 0.5624, 0.8777], ["Ba", 0.5503, 0.432, 0.6192], ["Ba", 0.0984, 0.3373, 0.0422], ["Ba", 0.5808, 0.2299, 0.803], ["N", 0.8999, 0.3614, 0.4207], ["N", 0.6788, 0.0856, 0.077], ["La", 0.0681, 0.6862, 0.4758], ["Ba", 0.8467, 0.8498, 0.5632], ["La", 0.2012, 0.9358, 0.5855], ["N", 0.45, 0.8555, 0.2733], ["O", 0.2313, 0.9074, 0.3989], ["La", 0.8226, 0.7277, 0.2737], ["O", 0.0927, 0.7508, 0.3041], ["Ba", 0.7831, 0.5187, 0.4606], ["La", 0.3785, 0.0081, 0.3817], ["La", 0.8438, 0.0396, 0.7933], ["O", 0.8265, 0.902, 0.2988], ["N", 0.1798, 0.1787, 0.9271], ["O", 0.6969, 0.3433, 0.9354], ["La", 0.8034, 0.7335, 0.8982], ["N", 0.7234, 0.8071, 0.0654], ["O", 0.479, 0.4176, 0.0833], ["La", 0.8174, 0.2193, 0.0161], ["O", 0.4694, 0.6331, 0.0167], ["Ba", 0.311, 0.3425, 0.8547], ["Ba", 0.5497, 0.2361, 0.1375], ["Ba", 0.3237, 0.7655, 0.9327], ["N", 0.1202, 0.0448, 0.7304], ["O", 0.0987, 0.5797, 0.6339], ["N", 0.6238, 0.2379, 0.5883], ["La", 0.0106, 0.4476, 0.2828], ["La", 0.5655, 0.4983, 0.9407], ["Ba", 0.8466, 0.501, 0.052], ["O", 0.8613, 0.2353, 0.7376], ["O", 0.6533, 0.6705, 0.2914], ["Ba", 0.5282, 0.0418, 0.6313], ["O", 0.0362, 0.8485, 0.5602], ["N", 0.9127, 0.0737, 0.9627], ["La", 0.8323, 0.9563, 0.1074], ["O", 0.4904, 0.4278, 0.8033], ["Ba", 0.0609, 0.7181, 0.1038], ["O", 0.9224, 0.5885, 0.2049], ["O", 0.9518, 0.3942, 0.906], ["O", 0.6707, 0.0583, 0.7829], ["O", 0.0936, 0.5163, 0.42], ["Ba", 0.6425, 0.9828, 0.2836], ["La", 0.0619, 0.4014, 0.5558], ["N", 0.9055, 0.33, 0.1552], ["O", 0.5528, 0.0367, 0.4416], ["O", 0.2188, 0.4902, 0.9637], ["N", 0.3341, 0.0616, 0.5488], ["Ba", 0.6171, 0.9571, 0.9409], ["La", 0.3213, 0.5318, 0.1064], ["N", 0.1572, 0.3311, 0.7046], ["O", 0.4225, 0.1515, 0.2652], ["Ba", 0.2911, 0.4785, 0.3973], ["La", 0.0908, 0.0422, 0.036], ["La", 0.5324, 0.2315, 0.4262], ["N", 0.4162, 0.3475, 0.4965], ["Ba", 0.3516, 0.9938, 0.1207], ["La", 0.8158, 0.2533, 0.2872], ["O", 0.9688, 0.6788, 0.9226], ["Ba", 0.0772, 0.5328, 0.8287], ["N", 0.8443, 0.858, 0.7722], ["Ba", 0.0508, 0.9449, 0.3163], ["Ba", 0.2868, 0.6379, 0.6514], ["La", 0.8068, 0.4107, 0.8031], ["O", 0.189, 0.4168, 0.209], ["Ba", 0.5696, 0.4933, 0.2484], ["La", 0.7955, 0.2571, 0.5717], ["O", 0.1708, 0.0712, 0.1976], ["O", 0.1757, 0.3049, 0.4638], ["O", 0.2496, 0.8128, 0.722], ["O", 0.8778, 0.6899, 0.4468], ["La", 0.2761, 0.7526, 0.2965], ["O", 0.2163, 0.9326, 0.9617], ["O", 0.4612, 0.871, 0.0164], ["O", 0.3943, 0.1776, 0.763], ["Ba", 0.5057, 0.7261, 0.412], ["La", 0.054, 0.2082, 0.7884], ["Ba", 0.2346, 0.2332, 0.2878], ["O", 0.6477, 0.325, 0.3148], ["La", 0.271, 0.0535, 0.8267], ["O", 0.0013, 0.9036, 0.1246], ["O", 0.4072, 0.5988, 0.2739], ["La", 0.2928, 0.239, 0.5929]]}, "structure_after_r2scan": {"lattice_angstrom": [[12.56, -0.0, 0.027], [-0.0, 13.013, 0.031], [0.027, 0.031, 13.142]], "sites_fractional": [["N", 0.7267, 0.1327, 0.1672], ["Ba", 0.0628, 0.8133, 0.7958], ["O", 0.2809, 0.7001, 0.4586], ["O", 0.885, 0.4221, 0.6442], ["O", 0.2598, 0.6896, 0.1155], ["La", 0.563, 0.7564, 0.1264], ["O", 0.7328, 0.5508, 0.8852], ["Ba", 0.5269, 0.4627, 0.6262], ["Ba", 0.0982, 0.3088, 0.0684], ["Ba", 0.5971, 0.2245, 0.7728], ["N", 0.9067, 0.3527, 0.4234], ["N", 0.6695, 0.0838, 0.0892], ["La", 0.0749, 0.7011, 0.4813], ["Ba", 0.8313, 0.8414, 0.5722], ["La", 0.1488, 0.9794, 0.5881], ["N", 0.4785, 0.8435, 0.287], ["O", 0.2477, 0.9292, 0.2801], ["La", 0.844, 0.7209, 0.2912], ["O", 0.0898, 0.753, 0.31], ["Ba", 0.7918, 0.5026, 0.4884], ["La", 0.3801, 0.9993, 0.3906], ["La", 0.8531, 0.0257, 0.7928], ["O", 0.8124, 0.8948, 0.2909], ["N", 0.1763, 0.1733, 0.9231], ["O", 0.6882, 0.332, 0.9323], ["La", 0.7976, 0.7271, 0.8866], ["N", 0.7182, 0.8184, 0.0303], ["O", 0.4666, 0.4002, 0.0758], ["La", 0.8064, 0.2169, 0.0168], ["O", 0.4865, 0.6214, 0.0316], ["Ba", 0.3151, 0.326, 0.8636], ["Ba", 0.5344, 0.2276, 0.1526], ["Ba", 0.3355, 0.7517, 0.9483], ["N", 0.0827, 0.0481, 0.7404], ["O", 0.129, 0.6695, 0.6701], ["N", 0.6634, 0.3139, 0.5864], ["La", 0.016, 0.4508, 0.2916], ["La", 0.5644, 0.4807, 0.9397], ["Ba", 0.8604, 0.5031, 0.0487], ["O", 0.8407, 0.2222, 0.7532], ["O", 0.6729, 0.6583, 0.2708], ["Ba", 0.4978, 0.9946, 0.6537], ["O", 0.0193, 0.8764, 0.5129], ["N", 0.8956, 0.0653, 0.9627], ["La", 0.8204, 0.9508, 0.1094], ["O", 0.4934, 0.4092, 0.8003], ["Ba", 0.0604, 0.719, 0.0999], ["O", 0.9359, 0.5871, 0.2038], ["O", 0.9541, 0.3764, 0.9084], ["O", 0.6634, 0.0379, 0.7639], ["O", 0.0864, 0.529, 0.4375], ["Ba", 0.6366, 0.9916, 0.3072], ["La", 0.0584, 0.4035, 0.5603], ["N", 0.8944, 0.3358, 0.1596], ["O", 0.5424, 0.0586, 0.4773], ["O", 0.2193, 0.4699, 0.9698], ["N", 0.2577, 0.089, 0.4913], ["Ba", 0.6033, 0.9711, 0.9438], ["La", 0.3199, 0.5152, 0.1128], ["N", 0.1586, 0.3354, 0.7088], ["O", 0.4119, 0.1231, 0.2691], ["Ba", 0.2928, 0.4811, 0.406], ["La", 0.0749, 0.0334, 0.0254], ["La", 0.5527, 0.2457, 0.4507], ["N", 0.4224, 0.3478, 0.5106], ["Ba", 0.3372, 0.9912, 0.1235], ["La", 0.8125, 0.2508, 0.2841], ["O", 0.9689, 0.6648, 0.9238], ["Ba", 0.092, 0.5216, 0.8271], ["N", 0.8655, 0.8454, 0.7661], ["Ba", 0.0465, 0.9487, 0.3082], ["Ba", 0.3138, 0.7172, 0.6418], ["La", 0.8113, 0.403, 0.805], ["O", 0.193, 0.4153, 0.2239], ["Ba", 0.5825, 0.4893, 0.2253], ["La", 0.8279, 0.2554, 0.5781], ["O", 0.1082, 0.1226, 0.1709], ["O", 0.1796, 0.3201, 0.4681], ["O", 0.286, 0.9004, 0.6899], ["O", 0.8758, 0.6813, 0.4591], ["La", 0.2824, 0.7523, 0.2835], ["O", 0.2091, 0.9154, 0.9543], ["O", 0.4569, 0.8678, 0.0267], ["O", 0.3978, 0.1443, 0.7454], ["Ba", 0.5237, 0.7039, 0.3988], ["La", 0.0463, 0.2213, 0.8007], ["Ba", 0.2167, 0.2083, 0.3148], ["O", 0.6379, 0.323, 0.3074], ["La", 0.2562, 0.0384, 0.8247], ["O", 0.9957, 0.8971, 0.1234], ["O", 0.413, 0.581, 0.2751], ["La", 0.2887, 0.2413, 0.5926]]}, "run_times": ["r²SCAN and HSE06 on the channel's crystal in our DFT code (8 atoms): 64 s on 16 vCPUs (AMD EPYC).", "melt, quench and vibrations of the glass with PET-MAD, 6 runs (92 atoms): 828 to 2,123 s each on 4 vCPUs (AMD EPYC, Intel Xeon).", "r²SCAN relaxation of the glass in our DFT code, with no result: 1,116 s on 16 vCPUs (Intel Xeon).", "r²SCAN relaxation of the glass in our DFT code, 5 runs (92 atoms): 292 to 811 s each on 16 vCPUs (AMD EPYC, Intel Xeon).", "levels of the glass in our DFT code, once with HSE06 and twice with dielectric-dependent PBE0, 5 runs (92 atoms): 392 to 921 s each on 16 vCPUs (AMD EPYC, Intel Xeon).", "melt and quench of the insulator on the channel with PET-MAD, 10 runs (236 atoms): 572 to 1,207 s each on 16 vCPUs (AMD EPYC, Intel Xeon).", "r²SCAN relaxation of the stack in our DFT code, 10 runs (236 atoms): 625 to 1,479 s each on 16 vCPUs (AMD EPYC, Intel Xeon)."]}